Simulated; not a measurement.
{"formula": "Ca2Ni3Ga5", "space_group": "Ibam", "property": "relaxed structure and formation energy", "method": {"name": "r²SCAN", "program": "dft", "known_error": "On magnetic metals in our tests, it missed measured formation enthalpies by 0.08 eV per atom and volumes by 2% on average. Its competing phases and elements may have used any of our builds. Put on one zero, their energies agreed within 0.13 meV per atom in nine of ten, but about one magnetic run in fifty ended in another state."}, "notes": ["A learned potential took the relaxation's first steps, and DFT finished it. No distortion of lower symmetry was looked for, except any that an order of spins or orbitals brings, so the crystal may be unstable against one.", "The hull is built from a list of measured and predicted phases of these elements, in the same method. Most of those were relaxed by a learned potential and then loosely by DFT, which in a few left the potential's cell as it was.", "In our tests the cohesive energies of 22 transition metals missed by 0.4 eV per atom on average, and a compound carries its elements' errors in proportion.", "The states at the Fermi level are averaged over about 0.1 eV.", "A label such as Ni1 counts that element's sites, in the structure's order.", "The formation energy is relative to fcc Ca, ferromagnetic fcc Ni and α-Ga.", "Our list of phases has no other structure of this formula, so none was compared."], "caution": "Some of these results are doubtful; see the notes after them.", "values": {"formation_energy_eV_per_atom": -0.488, "energy_above_hull_meV_per_atom": 35, "cohesive_energy_eV_per_atom": 3.72, "band_gap_eV": 0.0, "states_at_fermi_level_per_eV_per_atom": 0.43, "unenhanced_sommerfeld_coefficient_mJ_per_K2_per_mol_of_atoms": 1.02, "density_g_per_cm3": 6.02, "volume_Å3_per_atom": 16.67, "magnetic_order": "ferromagnetic", "kind_of_order_is_decided_in_this_method": false, "net_moment_μB_per_formula_unit": 0.1, "dimensions_of_bonding": 3, "is_polar": false, "nearest_neighbours_Å": {"Ni–Ga": 2.41, "Ca–Ga": 3.02}, "neighbours": {"Ca": "10 Ga at 3.02 to 3.33 Å and 4 Ni (1 at 3.07, 2 at 3.08 and 1 at 3.18 Å)", "Ni1": "6 Ga (4 at 2.44 and 2 at 2.59 Å) and 2 Ni at 2.78 Å", "Ni2": "5 Ga (2 at 2.41, 1 at 2.42 and 2 at 2.43 Å) and 4 Ca (1 at 3.07, 2 at 3.08 and 1 at 3.18 Å)", "Ga1": "4 Ni at 2.41 Å, 2 Ga at 2.78 Å and 4 Ca at 3.14 Å", "Ga2": "3 Ni (2 at 2.43 and 1 at 2.59 Å), 4 Ga (2 at 2.65 and 2 at 2.78 Å) and 4 Ca (2 at 3.13 and 2 at 3.16 Å)", "Ga3": "3 Ni (1 at 2.42 and 2 at 2.44 Å), 2 Ga at 2.65 Å and 4 Ca (1 at 3.02, 2 at 3.03 and 1 at 3.33 Å)"}, "shortest_distances_of_other_pairs_Å": {"Ca–Ca": 3.85}, "lowest_mixture_of_other_formulas": [{"formula": "CaNi2Ga3", "space_group": "Cmcm", "share_of_atoms": 0.75, "formation_energy_eV_per_atom": -0.514, "structure_is_from": "the Materials Project"}, {"formula": "Ca3Ni4Ga4", "space_group": "I-43m", "share_of_atoms": 0.138, "formation_energy_eV_per_atom": -0.508, "structure_is_from": "the Materials Project"}, {"formula": "CaGa2", "space_group": "P6_3/mmc", "share_of_atoms": 0.113, "formation_energy_eV_per_atom": -0.601, "structure_is_from": "the Materials Project"}], "energy_above_that_mixture_meV_per_atom": 35}, "structure": {"cell": {"a": 9.756, "b": 12.294, "c": 5.56}, "sites": [["Ca", "8j", 0.2257, 0.3567, 0], ["Ni", "4a", 0, 0, 0.25], ["Ni", "8j", 0.0892, 0.6441, 0], ["Ga", "4b", 0.5, 0, 0.25], ["Ga", "8g", 0, 0.2104, 0.25], ["Ga", "8j", 0.1727, 0.0888, 0]], "relaxed_in": "r²SCAN", "before_relaxation": {"source": "a calculated one from the Alexandria database", "space_group": "Ibam", "cell": {"a": 9.871, "b": 12.424, "c": 5.607}, "sites": [["Ca", "8j", 0.2242, 0.3541, 0], ["Ni", "4a", 0, 0, 0.25], ["Ni", "8j", 0.0887, 0.6453, 0], ["Ga", "4b", 0.5, 0, 0.25], ["Ga", "8g", 0, 0.2082, 0.25], ["Ga", "8j", 0.1756, 0.0856, 0]]}}, "notes_on_the_results": {"notes": ["The relaxed crystal is itself among the listed phases, one from Alexandria.", "The magnetic order is undecided, since the lowest states are too close to rank with confidence. DFT often gives a metal weak moments that the real one lacks, so this one's may not be real."]}, "run_times": {"relaxation_and_ground_state": ["The learned potential PET-OMat, first guess at the structure, which DFT may not use (20 atoms): 11 s on 4 vCPUs (AMD EPYC).", "r²SCAN single point, 11 runs: from 18 s (20 atoms, 135 k-points, light settings) to 6.8 min (40 atoms, 72 k-points, spin-polarised, light settings) on 4 vCPUs, summing to 17 min.", "r²SCAN single point (20 atoms, 288 k-points, spin-polarised): 4 s on one H100 GPU.", "r²SCAN single point (40 atoms, 72 k-points, spin-polarised, light settings): 62 s on 16 vCPUs (AMD EPYC).", "r²SCAN relaxation, 2 runs (20 atoms, 135 k-points, spin-polarised, 5 steps): 61 to 98 s each on 4 vCPUs (AMD EPYC 9R45).", "r²SCAN relaxation (20 atoms, 288 k-points, 4 steps): 48 s on 16 vCPUs (Intel Xeon).", "r²SCAN single point with band energies (20 atoms, 288 k-points, bands at 139 k-points, spin-polarised): 1.7 min on 16 vCPUs (Intel Xeon).", "Together these used 2.3 vCPU-hours and 4 s of an H100."]}}